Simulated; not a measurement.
{"formula": "SrMg2P2", "space_group": "P-3m1", "property": "surface energy and band edges", "of": {"face": "(1 0 -1 2)", "termination": "half a plane of Sr, with Mg at 0.20 Å beneath it as cut"}, "method": {"name": "r²SCAN on a slab, with HSE06 for the band edges that are marked so", "program": "dft", "known_error": "In our tests on ten faces, ionisation energies were on average 0.4 eV off in HSE06 and 0.8 in r²SCAN, and up to 1.1 and 1.7 too low (MgO), and seven faces' affinities 0.3 and 0.4 eV off on average, and up to 0.9 and 1.2; the surface energy is untested."}, "notes": ["The cut leaves half of one plane on each side, and a face that ends in a whole plane can have very different values.", "The cut breaks 11.2 Sr–P (3.14 Å) and 4.5 Mg–P (2.60 Å) bonds per nm², for the two new faces together.", "The slab is bare and stoichiometric. A learned potential (PET-OMat) chose its cut and starting positions, from which r²SCAN relaxed it, with its middle held. A reconstruction may have been missed.", "The remaining notes are on the crystal's structure and ground state.", "The gap in r²SCAN is typically 20 to 30% too narrow, by our tests."], "structure": {"cell": {"a": 4.298, "c": 7.257}, "sites": [["Sr", "1a", 0, 0, 0], ["Mg", "2d", "1/3", "2/3", 0.3713], ["P", "2d", "1/3", "2/3", 0.7344]], "relaxed_in": "r²SCAN", "starting_structure": "a calculated one, made by putting other elements into a structure from the Materials Project or the Crystallography Open Database and relaxing it with the learned potential PET-OMat", "slab": {"atoms": 80, "thickness_A": 20.8, "surface_cell": {"a": 8.6, "b": 10.4, "gamma": 90.0}}}, "values": {"surface_energy_J_per_m2": 0.85, "ionisation_energy_eV": 3.48, "electron_affinity_eV": 1.66, "ionisation_energy_hse06_eV": 3.68, "electron_affinity_hse06_eV": 1.57, "gap_at_face_eV": 1.81, "tensile_surface_stress_averaged_over_directions_N_per_m": 0.2, "outer_atoms_move_out_from_slab_middle_A": {"Sr": -0.13}}, "ground_state": {"method": "r²SCAN", "program": "dft", "energy_above_hull_meV_per_atom": 0, "magnetic_order": "none"}, "notes_on_the_results": {"notes": ["Another cut of this face gives 0.87 J/m²."]}, "run_times": {"this_property": ["The learned potential PET-OMat, first guess at the structure, which DFT may not use (5 atoms): 6 s on 4 vCPUs (AMD EPYC).", "The learned potential PET-OMat, screening and relaxations of candidate slabs, 3 runs (at most 128 atoms): from 18 s (1 face) to 2.8 min (12 faces) on 16 vCPUs (AMD EPYC), summing to 3.6 min.", "r²SCAN relaxation in a fixed cell, 6 runs (cell with vacuum): from 18 s (25 atoms, 8 k-points, 5 steps) to 51 s (80 atoms, 4 k-points, 4 steps) on 16 vCPUs (Intel Xeon), summing to 3.1 min.", "r²SCAN relaxation in a fixed cell, 2 runs (16 k-points, cell with vacuum): 12 s (15 atoms, 2 steps) and 13 s (10 atoms, 4 steps) on 4 vCPUs (Intel Xeon).", "r²SCAN single point, 11 runs: from 6 s (10 atoms, 9 k-points, cell with vacuum) to 44 s (30 atoms, 10 k-points, cell with vacuum) on 4 vCPUs (Intel Xeon), summing to 3.4 min.", "r²SCAN single point, 5 runs (cell with vacuum): from 10 s (40 atoms, 10 k-points) to 36 s (60 atoms, 6 k-points) on 16 vCPUs, summing to 1.8 min.", "r²SCAN single point with band energies, 3 runs (cell with vacuum): from 55 s (35 atoms, 15 k-points, bands at 35 k-points) to 2.9 min (80 atoms, 6 k-points, bands at 14 k-points) on 16 vCPUs (Intel Xeon), summing to 5.0 min.", "r²SCAN single point with band energies, 3 runs: from 4 s (5 atoms, 75 k-points, bands at 1 k-point) to 23 s (15 atoms, 25 k-points, bands at 16 k-points, cell with vacuum) on 4 vCPUs (Intel Xeon), summing to 32 s.", "HSE06 single point with band energies (5 atoms, 108 k-points, bands at 2 k-points): 15 s on 16 vCPUs (Intel Xeon).", "HSE06 single point, 4 runs (cell with vacuum): from 4 s (10 atoms, 9 k-points) to 3.2 min (60 atoms, 4 k-points) on 16 vCPUs, summing to 5.0 min.", "Together these used 5.3 vCPU-hours.", "These runs were for 4 cuts of its faces together."]}}